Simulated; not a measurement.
{"formula": "LiURuO6", "space_group": "P-31c", "property": "relaxed structure and formation energy", "method": {"name": "r²SCAN", "program": "dft", "known_error": "On compounds of Pa to Cm in our tests, with or without rVV10, it missed over 50 measured formation enthalpies by 0.07 to 0.08 eV per atom and 147 volumes by 2.2% on average. Its competing phases and elements may have used any of our builds. Put on one zero, their energies agreed within 0.13 meV per atom in nine of ten, but about one magnetic run in fifty ended in another state."}, "notes": ["A learned potential took the relaxation's first steps, and DFT finished it. No distortion of lower symmetry was looked for, except any that an order of spins or orbitals brings, so the crystal may be unstable against one.", "The values with spin–orbit coupling rest on a further run, with no atom moved and the spins started along c. All the others leave it out. With Pa to Cm we haven't tested the coupling's effect on the formation energy against measurement, and it can differ much between functionals and between programs.", "The hull is built from a list of measured and predicted phases of these elements, in the same method. Most of those were relaxed by a learned potential and then loosely by DFT, which in a few left the potential's cell as it was.", "In our tests the cohesive energies of 22 transition metals missed by 0.4 eV per atom on average, and a compound carries its elements' errors in proportion.", "In our tests the cohesive energies of Th to Cm missed by up to 1 eV per atom.", "The formation energy is relative to bcc Li, α-U, hcp Ru and O₂ molecules.", "Our list of phases has no other structure of this formula, so none was compared.", "Uranium has no stable isotope, so this crystal is radioactive.", "The magnetic orders were compared without spin–orbit coupling, which is strong on Ru, and can change which is lowest.", "r²SCAN can choose the wrong magnetic order, or give one to a crystal that really has none."], "caution": "Some of these results are doubtful; see the notes after them.", "values": {"formation_energy_eV_per_atom": -2.236, "energy_above_hull_meV_per_atom": 29, "cohesive_energy_eV_per_atom": 5.61, "band_gap_eV": 1.03, "gap_is_direct": false, "least_direct_gap_eV": 1.24, "density_g_per_cm3": 7.17, "volume_Å3_per_atom": 11.37, "magnetic_order": "antiferromagnetic", "kind_of_order_is_decided_in_this_method": true, "net_moment_μB_per_formula_unit": 0.0, "formation_energy_with_spin_orbit_eV_per_atom": -2.266, "band_gap_with_spin_orbit_eV": 0.94, "dimensions_of_bonding": 3, "is_polar": false, "nearest_neighbours_Å": {"Ru–O": 1.94, "Li–O": 2.08, "U–O": 2.09}, "neighbours": {"Li": "6 O at 2.08 Å [LiO₆ octahedron, angles 83 to 94°]", "U": "6 O at 2.09 Å [UO₆ octahedron]", "Ru": "6 O at 1.94 Å [RuO₆ octahedron]", "O": "1 Ru at 1.94 Å, 1 Li at 2.08 Å and 1 U at 2.09 Å"}, "shortest_distances_of_other_pairs_Å": {"Li–Ru": 2.91, "Li–U": 3.73, "U–Ru": 3.73}, "lowest_mixture_of_other_formulas": [{"formula": "LiRu3O8", "space_group": "P2_1/c", "share_of_atoms": 0.444, "formation_energy_eV_per_atom": -1.233, "structure_is_by_analogy": true}, {"formula": "UO3", "space_group": "I4/mmm", "share_of_atoms": 0.296, "formation_energy_eV_per_atom": -3.24, "structure_is_from": "our own calculations"}, {"formula": "Li2UO4", "space_group": "Pnma", "share_of_atoms": 0.259, "formation_energy_eV_per_atom": -2.919, "structure_is_from": "the Materials Project"}], "energy_above_that_mixture_meV_per_atom": 29}, "structure": {"cell": {"a": 5.038, "c": 9.309}, "sites": [["Li", "2c", "1/3", "2/3", 0.25], ["U", "2b", 0, 0, 0], ["Ru", "2d", "2/3", "1/3", 0.25], ["O", "12i", 0.0228, 0.3477, 0.6307]], "relaxed_in": "r²SCAN", "before_relaxation": {"source": "a calculated one from the Alexandria database", "space_group": "P-31c", "cell": {"a": 5.107, "c": 9.409}, "sites": [["Li", "2c", "1/3", "2/3", 0.25], ["U", "2b", 0, 0, 0], ["Ru", "2d", "2/3", "1/3", 0.25], ["O", "12i", 0.0247, 0.3454, 0.6303]]}}, "notes_on_the_results": {"notes": ["Through its 6 O, Li shares edges with 3 Ru, and corners with 6 U. Through its 6 O, U shares corners with 6 Li and 6 Ru. Through its 6 O, Ru shares edges with 3 Li, and corners with 6 U.", "The band gap is indirect, from L to Γ. The least direct gap lies at L.", "Without a U, the gap in r²SCAN of a compound with moments on an open d shell can be several times too narrow."]}, "run_times": {"relaxation_and_ground_state": ["The learned potential PET-OMat, first guess at the structure, which DFT may not use (18 atoms): 7 s on 4 vCPUs (AMD EPYC).", "r²SCAN single point, 7 runs (18 atoms): from 10 s (75 k-points, light settings) to 41 s (96 k-points, spin-polarised, light settings) on 4 vCPUs (Intel Xeon), summing to 3.5 min.", "r²SCAN single point, 6 runs (spin-polarised): from 13 s (36 atoms, 50 k-points, light settings) to 32 s (36 atoms, 48 k-points, light settings) on 16 vCPUs (Intel Xeon), summing to 2.5 min.", "r²SCAN relaxation, 2 runs (18 atoms, spin-polarised): 51 s (144 k-points, 5 steps) and 57 s (48 k-points, 4 steps) on 16 vCPUs (Intel Xeon).", "r²SCAN single point with band energies, 3 runs (18 atoms, 256 k-points, spin-polarised): from 22 s (bands at 23 k-points) to 38 s (bands at 21 k-points) on 16 vCPUs (Intel Xeon), summing to 91 s.", "r²SCAN single point with band energies (18 atoms, 48 k-points, bands at 11 k-points, spin-polarised): 60 s on 4 vCPUs (Intel Xeon).", "r²SCAN+SOC single point with band energies (18 atoms, 48 k-points, bands at 11 k-points): 26 s on 16 vCPUs (Intel Xeon).", "Together these used 2.0 vCPU-hours."]}}